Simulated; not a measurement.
{"formula": "Ra4CaCu2O6(CO3)", "space_group": "Amm2", "property": "relaxed structure and formation energy", "method": {"name": "r²SCAN", "program": "dft", "known_error": "On oxides and halides in our tests, it missed measured formation enthalpies by 0.07 eV per atom and volumes by 1% on average."}, "notes": ["A learned potential took the relaxation's first steps, and DFT finished it. No distortion of lower symmetry was looked for, except any that an order of spins or orbitals brings, so the crystal may be unstable against one.", "The values with spin–orbit coupling rest on a further run, with no atom moved. All the others leave it out.", "The hull is built from a list of measured and predicted phases of these elements, in the same method. Most of those were relaxed by a learned potential and then loosely by DFT, which in a few left the potential's cell as it was.", "In our tests the cohesive energies of 22 transition metals missed by 0.4 eV per atom on average, and a compound carries its elements' errors in proportion.", "A label such as Cu1 counts that element's sites, in the structure's order.", "Our list of phases has no other structure of this formula, so none was compared.", "Nearly all the compounds of Ra from which the hull is built are copies of like elements' compounds, so a missing competing phase is likelier than usual.", "Radium has no stable isotope, so this crystal is radioactive."], "caution": "Some of these results are doubtful; see the notes after them.", "structure": {"cell": {"a": 8.304, "b": 8.18, "c": 8.409}, "sites": [["Ra", "8f", 0.2376, 0.2471, 0], ["Ca", "2a", 0, 0, 0.2545], ["Cu", "2a", 0, 0, 0.7506], ["Cu", "2b", 0.5, 0, 0.2647], ["C", "2b", 0.5, 0, 0.7803], ["O", "2a", 0, 0, 0.5305], ["O", "2a", 0, 0, 0.9729], ["O", "2b", 0.5, 0, 0.9343], ["O", "4c", 0.2826, 0, 0.2617], ["O", "4c", 0.3644, 0, 0.7061], ["O", "4d", 0, 0.2241, 0.7508]], "relaxed_in": "r²SCAN", "before_relaxation": {"source": "a guess, made by putting other elements into another crystal's structure, with its cell estimated from like compounds, by learned potentials and a fit to DFT's volumes", "space_group": "Amm2", "cell": {"a": 8.303, "b": 8.273, "c": 8.444}, "sites": [["Ra", "8f", 0.2372, 0.2484, 0], ["Ca", "2a", 0, 0, 0.2528], ["Cu", "2a", 0, 0, 0.7497], ["Cu", "2b", 0.5, 0, 0.2623], ["C", "2b", 0.5, 0, 0.7738], ["O", "2a", 0, 0, 0.5255], ["O", "2a", 0, 0, 0.9761], ["O", "2b", 0.5, 0, 0.9274], ["O", "4c", 0.2833, 0, 0.261], ["O", "4c", 0.3648, 0, 0.6988], ["O", "4d", 0, 0.2266, 0.7496]]}}, "values": {"formation_energy_eV_per_atom": -2.232, "energy_above_hull_meV_per_atom": 0, "cohesive_energy_eV_per_atom": 5.11, "band_gap_eV": 0.45, "gap_is_direct": false, "least_direct_gap_eV": 0.68, "density_g_per_cm3": 7.14, "volume_Å3_per_atom": 16.8, "magnetic_order": "none", "formation_energy_with_spin_orbit_eV_per_atom": -2.231, "band_gap_with_spin_orbit_eV": 0.43, "least_direct_gap_with_spin_orbit_eV": 0.66, "dimensions_of_bonding": 3, "is_polar": true, "nearest_neighbours_Å": {"C–O": 1.29, "Cu–O": 1.81, "Ca–O": 2.26, "Ra–O": 2.83}, "neighbours": {"Ra": "9 O at 2.83 to 3.36 Å", "Ca": "6 O at 2.26 to 2.37 Å [CaO₆ octahedron]", "Cu1": "4 O (2 at 1.83, 1 at 1.85 and 1 at 1.87 Å) [CuO₄ square]", "Cu2": "2 O at 1.81 Å (178° apart)", "C": "3 O at 1.29 Å", "O1, O2, O4 and O6": "1 Cu at 1.81 to 1.87 Å, 1 Ca at 2.26 to 2.37 Å and 4 Ra at 2.83 to 3.01 Å", "O3": "1 C at 1.29 Å and 4 Ra at 3.02 Å", "O5": "1 C at 1.29 Å and 4 Ra (2 at 2.90 and 2 at 3.36 Å)"}, "shortest_distances_of_other_pairs_Å": {"Ra–C": 3.5, "Ra–Cu": 3.52, "Ra–Ca": 3.53, "Ra–Ra": 3.95}, "lowest_mixture_of_other_formulas": [{"formula": "Ra2CuO3", "space_group": "Immm", "share_of_atoms": 0.353, "formation_energy_eV_per_atom": -2.024, "structure_is_by_analogy": true}, {"formula": "RaCO3", "space_group": "Pnma", "share_of_atoms": 0.294, "formation_energy_eV_per_atom": -2.386, "structure_is_by_analogy": true}, {"formula": "RaCuO2", "space_group": "Cmcm", "share_of_atoms": 0.235, "formation_energy_eV_per_atom": -1.75, "structure_is_by_analogy": true}, {"formula": "CaO", "space_group": "Fm-3m", "share_of_atoms": 0.118, "formation_energy_eV_per_atom": -3.219, "structure_is_from": "the Materials Project"}], "energy_above_that_mixture_meV_per_atom": -25}, "notes_on_the_results": {"notes": ["With a gap as narrow as this crystal's, r²SCAN can put the wrong valley lowest, as it does in Ge.", "Through its 9 O, Ra shares faces with 5 Ra and 2 Ca, edges with 2 Cu and 1 C, and corners with 10 Ra, 2 Cu and 1 C. Through its 6 O, Ca shares faces with 8 Ra, and corners with 6 Cu. Through its 4 O, Cu1 shares edges with 8 Ra, and corners with 4 Ca. Through its 2 O, Cu2 shares corners with 8 Ra and 2 Ca. Through its 3 O, C shares edges with 4 Ra, and corners with 4 Ra.", "The formation energy is relative to bcc Ra, fcc Ca, fcc Cu, graphite and O₂ molecules.", "The relaxed crystal is itself among the listed phases, one built by analogy with a form of Ba₄CaCu₂CO₉.", "No moments survive from a start with parallel spins.", "The band gap is indirect, from the zone-boundary point k = (0.5, 0, 0) to the zone-boundary point k = (0.5, 0, 1). The least direct gap lies at the zone-boundary point k = (0.5, 0, 0). Here k is in the reciprocal axes of the conventional cell.", "In r²SCAN, a gap as narrow as this crystal's is often half the real one, or less."]}, "run_times": {"relaxation_and_ground_state": ["The learned potential PET-MAD, first guess at the structure, which DFT may not use (17 atoms): 15 s on 4 vCPUs (AMD EPYC).", "r²SCAN single point, 3 runs (17 atoms): from 37 s (36 k-points) to 2.1 min (150 k-points) on 4 vCPUs (Intel Xeon), summing to 4.4 min.", "r²SCAN single point (17 atoms, 256 k-points): 62 s on 16 vCPUs (Intel Xeon).", "r²SCAN relaxation (17 atoms, 72 k-points, 8 steps): 1.7 min on 16 vCPUs (Intel Xeon).", "r²SCAN single point with band energies (17 atoms, 96 k-points, bands at 101 k-points): 43 s on 16 vCPUs (Intel Xeon).", "r²SCAN single point with band energies (17 atoms, 96 k-points, bands at 16 k-points): 2.1 min on 4 vCPUs (Intel Xeon).", "r²SCAN+SOC single point with band energies (17 atoms, 36 k-points, bands at 11 k-points): 2.4 min on 16 vCPUs (Intel Xeon).", "Together these used 2.0 vCPU-hours."]}}